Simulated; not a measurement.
{"subject": "A step of wet etching: the Ge–Si bond of GeH(OH)₂–SiH₃, attacked in water by H₂O₂ with NH₃, as an oxidant, with 3 further water molecules", "context": "The cluster is a free molecule that stands for one site of SiGe, with no lattice to hold it. The etchant is met in the SC-1 clean. Clusters and etchants are crossed systematically, so this needn't be a workable etch, and one step's rate isn't a film's etch rate.", "cluster_smiles": "[OH][GeH:1]([OH])[SiH3:2]", "etchant_smiles": "[OH:3][OH:4].N", "numbered_atoms": "1 is the centre, 2 leaves it, and 3 or an atom like it attacks, and parts from 4. Protons on N, O, S and halogens are free to move, so the names are of the starting forms.", "total_charge": 0, "method": {"search": "A learned potential (OrbMol-v2), with a correction for the solvent that we fitted to DFT, searched at random for the complexes, intermediates and saddles, with protons passing directly or by way of the other molecules. It kept only paths on which the named etchant breaks the named bond, though a water may bind the centre too, and which leave the cluster's other bonds whole. So an attack by another of the molecules, on another bond or on a capping group may be faster. Most of that search ran on a quicker network that we taught to copy the potential, which then refined the lowest. All structures are closed shells, so no path by way of radicals, or of the solid's own electrons and holes, was searched.", "structures_and_vibrations": "B3LYP-D4 in PySCF, in a C-PCM continuum of water with SMD's radii (but at least 2 Å for metals), then converged the lowest candidates, followed each saddle downhill to both its ends by relaxations in short steps, and gave the vibrations, by differences of its forces. Its basis is def2-SVP on H to F, and def2-TZVP on heavier atoms without the main groups' f functions, with diffuse functions on N, chalcogens and halogens. Every structure, vibration and energy here is from DFT or beyond. ", "energies": "Final energies are single points by PySCF, in the def2-TZVPD basis with density fitting, in SMD's continuum of water at 25 °C, with SMD18's radii for Br and I and at least 2 Å for each metal. Elements past Kr have def2's scalar-relativistic core potentials, and there is no other relativity, no spin–orbit coupling and no counterpoise correction. The second continuum is C-PCM, with 1.2 times the van der Waals radii (1.32 Å for H, and at least 2.4 Å for metals) and no surface tensions. The values in a vacuum are on the same structures. There most ions with two or more negative charges don't bind their last electrons, which only the basis holds in. CCSD(T) is a composite estimate of its basis limit in a vacuum, with ωB97M-V's solvation energy added: Hartree–Fock in quadruple zeta, MP2's correlation extrapolated from triple and quadruple zeta (both by PySCF), and Psi4's DLPNO-CCSD(T) less its local MP2 in triple zeta, with its normal cut-offs, but for a tight one on pairs and looser ones on triples. The bases are jun-cc-pV(n+d)Z for H, B to F and Al to Cl, cc-pwCVnZ for the d block, and aug-cc-pwCVnZ less its highest diffuse shell for the heavier p block, with core potentials from Cu on. The d block's outer cores and the heavier p block's d shells are correlated, and other cores are frozen. On 14 small reactions of ours, the local approximation was 0.014 eV (0.6% of their mean size) from canonical CCSD(T) on average, and at most 0.04 eV (3%), and bound every complex a little too weakly.", "charges_and_bond_orders": "Charges, Wiberg's bond orders (both in intrinsic atomic orbitals) and frontier levels are ωB97M-V's in SMD. Atoms are numbered by their lines in that point's own structure, and angles are in degrees.", "free_energies": "A free energy adds to each method's energy the zero-point and thermal terms of a rigid rotor and harmonic oscillator, with Grimme's free-rotor entropy for soft modes, at 1 mol/L. Each state is the lowest arrangement that was found for it, with no symmetry number or entropy of conformers, so values are for one bond. Changes of conformer and of hydrogen bonds, the moves of protons away from an intermediate's centre or within the reactants' and products' complexes, and a metal's uptake of water are all taken to be fast.", "barriers_and_rates": "The barrier is the largest rise in free energy along the path, from the separate reactants, their complex, or any intermediate that is reached before that rise's top. B3LYP-D4, with estimated thermal terms, judges which minima off the path are so reached. But where such a minimum seemed deep enough to raise the barrier, and its way in lay within about 30 kJ/mol of that top, ωB97M-V at 25 °C settles it for all methods. Every method's barrier is along the path that is lowest by ωB97M-V, which needn't be its own lowest. Rates are Eyring's, with no tunnelling or recrossing. The continuum is that of pure water at 25 °C at every temperature, which is a rough stand-in for a hot or concentrated bath, and its own entropy is counted in the energy. Bringing molecules together costs a gas's entropy here, so a barrier from the separate reactants probably grows too fast with temperature, by roughly 15 kJ/mol in 100 K, and these rates give no reliable activation energy."}, "known_errors": "These calculations missed their check against measurements, in every method. On 31 measured rates of molecules in water, ωB97M-V's barriers are 13 kJ/mol (17%) off on average, which is over a hundredfold in rate. It orders 49 of 53 clearly different pairs of molecules' rates rightly, but its differences are about as far off as the measured ones are large. Against 19 etch rates of Si, Ge and their compounds, each taken as one site's barrier, it's 27 kJ/mol (30%) off, and orders only 16 of 21 clear pairs rightly, so it doesn't predict selectivities. Its 22 activation energies are 30 kJ/mol (51%) too low on average. No molecule tested an oxidation, fluoride's attack on Si, or any bond of Si or Ge but Si–O, and nothing tested HfO₂, ZrO₂, a low-k film or any III–V compound but AlN. For bonds of Ge, ωB97M-V rightly makes SiGe slower than Si in TMAH, but with a barrier 40 kJ/mol (46%) too high. That of Ge in H₂O₂ is 57 (83%) too high, which wrongly makes it slower than Si there, though it really etches far faster. In our oxidations by peroxides, ωB97M-V is on average 14 kJ/mol (about 12% of the barrier) above CCSD(T) at 100 highest saddles whose O–O is over 1.7 Å, by up to 49, but on average level with it at 292 shorter ones. So a barrier with a long O–O is probably too high, and its choice between two mechanisms with unlike O–O lengths is unreliable. The products' complex is the lowest oxidised form that was found, which may lie further steps beyond the last saddle. In our own tests, three new searches in place of the one, with an earlier and less thorough way of following them up, moved 102 barriers by 4 kJ/mol (6%) on average, 13 of them by over 10, and by at most 26. Converging and vibrating the structures again in a triple-zeta basis on every atom moved 21 smaller cases' barriers by 1.2 kJ/mol (1.4%) on average, and by at most 4. The forces leave out the grid's response. Adding it, on a finer grid, moved 34 structures' free energies by 0.3 kJ/mol on average (0.4% of a typical barrier), and by at most 3.", "separate_reactants": {"about": "The zero of every level is the cluster alone at 1 mol/L, and the etchant together with its waters at 1 mol/L, each in the continuum. That leaves out the coming together of NH₃ and H₂O₂ from a dilute bath, whose free energy is +3 kJ/mol by ωB97M-V at 1 mol/L, from three waters round each.", "cluster": {"centre": "Ge2", "centre's_charge": 1.02, "centre's_neighbours": [{"atoms": "Ge2–Si4", "group": "SiH₃, which leaves", "length_ang": 2.389, "bond_order": 0.96, "charge": 0.44}, {"atoms": "Ge2–O1", "group": "OH", "length_ang": 1.821, "bond_order": 0.75, "charge": -0.89, "hydrogen_bonds_accepted": 0, "angle_from_the_leaving_atom": 106}, {"atoms": "Ge2–O3", "group": "OH", "length_ang": 1.821, "bond_order": 0.75, "charge": -0.89, "hydrogen_bonds_accepted": 0, "angle_from_the_leaving_atom": 106}, {"atoms": "Ge2–H6", "group": "H", "length_ang": 1.54, "bond_order": 0.91, "charge": -0.11, "angle_from_the_leaving_atom": 122}], "highest_filled_eV": -10.414, "lowest_empty_eV": 0.973}, "etchant_with_its_waters": {"molecules": "H₂O₂ + NH₃ + 3 H₂O", "highest_filled_eV": -10.094}}, "mechanism": "oxidation in several steps", "lowest_path_found": [{"point": "the reactants' complex", "molecules": "GeSiH₆O₂ + H₂O₂ + NH₃ + 3 H₂O", "free_energy_at_25_C_kJ_per_mol": {"ωB97M-V": 20.3, "PBE0-D3(BJ)": 15.0, "r²SCAN-D4": 11.5, "LC-ωPBE-D3(BJ)": 22.4, "ωB97M-V in C-PCM": 21.2}, "energy_without_thermal_terms_by_ωB97M-V_kJ_per_mol": -46.4, "centre": "Ge2", "centre's_charge": 1.0, "centre's_neighbours": [{"atoms": "Ge2–Si4", "group": "SiH₃, which leaves", "length_ang": 2.396, "bond_order": 0.95, "charge": 0.43}, {"atoms": "Ge2–O1", "group": "OH", "length_ang": 1.823, "bond_order": 0.73, "charge": -0.86, "hydrogen_bonds_accepted": 1, "angle_from_the_leaving_atom": 106}, {"atoms": "Ge2–O3", "group": "OH", "length_ang": 1.821, "bond_order": 0.75, "charge": -0.85, "hydrogen_bonds_accepted": 1, "angle_from_the_leaving_atom": 112}, {"atoms": "Ge2–H12", "group": "H", "length_ang": 1.538, "bond_order": 0.91, "charge": -0.1, "angle_from_the_leaving_atom": 121}]}, {"point": "saddle 1", "what": "Between the two ends of its descents, Si4–O6 forms and H18 moves from O6 to N7.", "unstable_mode_per_cm": "610i", "that_mode_mostly_changes": ["O6–H18", "N7–H18"], "free_energy_at_25_C_kJ_per_mol": {"ωB97M-V": 48.6, "PBE0-D3(BJ)": 44.8, "r²SCAN-D4": 39.0, "LC-ωPBE-D3(BJ)": 51.5, "ωB97M-V in C-PCM": 50.3}, "energy_without_thermal_terms_by_ωB97M-V_kJ_per_mol": -12.7, "centre": "Ge2", "centre's_charge": 0.99, "centre's_neighbours": [{"atoms": "Ge2–Si4", "group": "SiH₃, which leaves", "length_ang": 2.389, "bond_order": 0.95, "charge": 0.47}, {"atoms": "Ge2–O1", "group": "OH", "length_ang": 1.85, "bond_order": 0.68, "charge": -0.81, "hydrogen_bonds_accepted": 2, "angle_from_the_leaving_atom": 113}, {"atoms": "Ge2–O3", "group": "OH", "length_ang": 1.812, "bond_order": 0.77, "charge": -0.85, "hydrogen_bonds_accepted": 1, "angle_from_the_leaving_atom": 107}, {"atoms": "Ge2–H12", "group": "H", "length_ang": 1.546, "bond_order": 0.9, "charge": -0.11, "angle_from_the_leaving_atom": 121}], "other_changing_bonds": [{"atoms": "Si4–O6", "length_ang": 2.501, "bond_order": 0.12}, {"atoms": "O6–H18", "length_ang": 1.285, "bond_order": 0.36}, {"atoms": "N7–H18", "length_ang": 1.226, "bond_order": 0.51}]}, {"point": "intermediate 1", "what": "an intermediate with the bond whole", "molecules": "GeSiH₇O₄⁻ + NH₄⁺ + 3 H₂O", "free_energy_at_25_C_kJ_per_mol": {"ωB97M-V": 40.3, "PBE0-D3(BJ)": 38.0, "r²SCAN-D4": 31.3, "LC-ωPBE-D3(BJ)": 47.3, "ωB97M-V in C-PCM": 37.2}, "energy_without_thermal_terms_by_ωB97M-V_kJ_per_mol": -37.5, "centre": "Ge2", "centre's_charge": 0.92, "centre's_neighbours": [{"atoms": "Ge2–Si4", "group": "SiH₃(O), which leaves", "length_ang": 2.416, "bond_order": 0.88, "charge": 0.57}, {"atoms": "Ge2–O1", "group": "OH", "length_ang": 1.873, "bond_order": 0.64, "charge": -0.84, "hydrogen_bonds_accepted": 2, "angle_from_the_leaving_atom": 110}, {"atoms": "Ge2–O3", "group": "OH", "length_ang": 1.82, "bond_order": 0.77, "charge": -0.91, "hydrogen_bonds_accepted": 0, "angle_from_the_leaving_atom": 114}, {"atoms": "Ge2–H12", "group": "H", "length_ang": 1.548, "bond_order": 0.92, "charge": -0.11, "angle_from_the_leaving_atom": 122}]}, {"point": "saddle 2", "what": "Between the two ends of its descents, Ge2–O6 forms, Ge2–Si4 breaks, O5–O6 breaks, H13 moves from O3 to O8 and H22 moves from O8 to O5.", "unstable_mode_per_cm": "278i", "that_mode_mostly_changes": ["O5–O6", "Ge2–O6"], "free_energy_at_25_C_kJ_per_mol": {"ωB97M-V": 53.3, "PBE0-D3(BJ)": 49.1, "r²SCAN-D4": 20.8, "LC-ωPBE-D3(BJ)": 82.0, "ωB97M-V in C-PCM": 49.5}, "energy_without_thermal_terms_by_ωB97M-V_kJ_per_mol": -13.1, "centre": "Ge2", "centre's_charge": 0.74, "centre's_neighbours": [{"atoms": "Ge2–Si4", "group": "SiH₃(O), which leaves", "length_ang": 2.742, "bond_order": 0.43, "charge": 0.81}, {"atoms": "Ge2–O1", "group": "OH", "length_ang": 1.882, "bond_order": 0.68, "charge": -0.86, "hydrogen_bonds_accepted": 1, "angle_from_the_leaving_atom": 113}, {"atoms": "Ge2–O3", "group": "OH", "length_ang": 1.876, "bond_order": 0.69, "charge": -0.87, "hydrogen_bonds_accepted": 1, "angle_from_the_leaving_atom": 120}, {"atoms": "Ge2–O6", "group": "O(O)(Si)", "length_ang": 2.614, "bond_order": 0.15, "charge": -0.56, "hydrogen_bonds_accepted": 1, "angle_from_the_leaving_atom": 38}, {"atoms": "Ge2–H12", "group": "H", "length_ang": 1.582, "bond_order": 0.89, "charge": -0.16, "angle_from_the_leaving_atom": 122}], "other_changing_bonds": [{"atoms": "O5–O6", "length_ang": 1.581, "bond_order": 0.86}]}, {"point": "the products' complex", "molecules": "GeH₄O₃ + SiH₃O⁻ + NH₄⁺ + 3 H₂O", "free_energy_at_25_C_kJ_per_mol": {"ωB97M-V": -431.2, "PBE0-D3(BJ)": -421.9, "r²SCAN-D4": -437.9, "LC-ωPBE-D3(BJ)": -425.9, "ωB97M-V in C-PCM": -430.6}, "energy_without_thermal_terms_by_ωB97M-V_kJ_per_mol": -505.1, "centre": "Ge2", "centre's_charge": 1.48, "centre's_neighbours": [{"atoms": "Ge2–Si4", "group": "SiH₃(O), which leaves", "length_ang": 5.139, "bond_order": 0, "charge": 1.02}, {"atoms": "Ge2–O1", "group": "OH", "length_ang": 1.794, "bond_order": 0.76, "charge": -0.87, "hydrogen_bonds_accepted": 1}, {"atoms": "Ge2–O3", "group": "OH", "length_ang": 1.815, "bond_order": 0.7, "charge": -0.87, "hydrogen_bonds_accepted": 1}, {"atoms": "Ge2–O5", "group": "OH", "length_ang": 1.767, "bond_order": 0.84, "charge": -0.91, "hydrogen_bonds_accepted": 0}, {"atoms": "Ge2–H12", "group": "H", "length_ang": 1.523, "bond_order": 0.9, "charge": -0.1}]}], "barrier": {"at_25_C_kJ_per_mol": {"ωB97M-V": 53.3, "PBE0-D3(BJ)": 49.1, "r²SCAN-D4": 39.0, "LC-ωPBE-D3(BJ)": 82.0, "ωB97M-V in C-PCM": 50.3}, "range_over_the_methods_kJ_per_mol": 43.0, "that_range_as_percent_of_ωB97M-V's_barrier": 81, "by_ωB97M-V_it_runs": "from the separate reactants to saddle 2", "its_parts_by_ωB97M-V_kJ_per_mol": {"energy_in_a_vacuum": -18.4, "the_continuum": 5.3, "zero_point_energy": 9.4, "thermal_enthalpy": -1.5, "minus_T_times_entropy": 58.5}, "the_same_rise_by_the_structures'_B3LYP-D4_kJ_per_mol": 43.9}, "rates": [{"celsius": 25, "barrier_by_ωB97M-V_kJ_per_mol": 53.3, "log10_of_the_rate_per_second_with_1_mol_per_L_of_etchant_with_its_parts_together": {"ωB97M-V": 3.5, "PBE0-D3(BJ)": 4.2, "r²SCAN-D4": 6.0, "LC-ωPBE-D3(BJ)": -1.6, "ωB97M-V in C-PCM": 4.0}}, {"celsius": 80, "barrier_by_ωB97M-V_kJ_per_mol": 64.2, "log10_of_the_rate_per_second_with_1_mol_per_L_of_etchant_with_its_parts_together": {"ωB97M-V": 3.4, "PBE0-D3(BJ)": 4.0, "r²SCAN-D4": 5.4, "LC-ωPBE-D3(BJ)": -0.9, "ωB97M-V in C-PCM": 3.8}}], "other_minima": [{"point": "intermediate 2", "what": "an intermediate with the bond broken and nothing in its place", "molecules": "GeH₃O₂⁻ + SiH₄O₂ + NH₄⁺ + 3 H₂O", "free_energy_at_25_C_kJ_per_mol": {"ωB97M-V": 33.5, "PBE0-D3(BJ)": 49.3, "r²SCAN-D4": 40.1, "LC-ωPBE-D3(BJ)": 64.2, "ωB97M-V in C-PCM": 33.3}, "energy_without_thermal_terms_by_ωB97M-V_kJ_per_mol": -31.9, "centre": "Ge2", "centre's_charge": 0.39, "centre's_neighbours": [{"atoms": "Ge2–Si4", "group": "SiH₃(O), which leaves", "length_ang": 4.87, "bond_order": 0, "charge": 1.01}, {"atoms": "Ge2–O1", "group": "OH", "length_ang": 1.946, "bond_order": 0.64, "charge": -0.87, "hydrogen_bonds_accepted": 1, "angle_from_the_leaving_atom": 92}, {"atoms": "Ge2–O3", "group": "OH", "length_ang": 1.934, "bond_order": 0.66, "charge": -0.88, "hydrogen_bonds_accepted": 1, "angle_from_the_leaving_atom": 99}, {"atoms": "Ge2–H12", "group": "H", "length_ang": 1.625, "bond_order": 0.92, "charge": -0.2, "angle_from_the_leaving_atom": 169}]}], "ways_into_side_wells": [{"from": "intermediate 1", "to": "intermediate 2", "point": "saddle 3", "what": "Between the two ends of its descents, Ge2–Si4 breaks.", "unstable_mode_per_cm": "73i", "that_mode_mostly_changes": ["Ge2–Si4"], "free_energy_at_25_C_kJ_per_mol": {"ωB97M-V": 52.0, "PBE0-D3(BJ)": 59.6, "r²SCAN-D4": 46.7, "LC-ωPBE-D3(BJ)": 79.9, "ωB97M-V in C-PCM": 49.7}, "energy_without_thermal_terms_by_ωB97M-V_kJ_per_mol": -19.2, "centre": "Ge2", "centre's_charge": 0.55, "centre's_neighbours": [{"atoms": "Ge2–Si4", "group": "SiH₃(O), which leaves", "length_ang": 3.096, "bond_order": 0.25, "charge": 0.9}, {"atoms": "Ge2–O1", "group": "OH", "length_ang": 1.92, "bond_order": 0.65, "charge": -0.87, "hydrogen_bonds_accepted": 1, "angle_from_the_leaving_atom": 113}, {"atoms": "Ge2–O3", "group": "OH", "length_ang": 1.912, "bond_order": 0.67, "charge": -0.87, "hydrogen_bonds_accepted": 1, "angle_from_the_leaving_atom": 123}, {"atoms": "Ge2–H12", "group": "H", "length_ang": 1.606, "bond_order": 0.91, "charge": -0.18, "angle_from_the_leaving_atom": 127}]}], "net_reaction": {"about": "That bond's reaction with the neutral reagent, between separate molecules in the continuum with no explicit water, each at 1 mol/L but for water, which is pure. The path's own products may differ from these, as by taking up water. Against eight measured equilibria, ωB97M-V's net reactions are 28 kJ/mol (109%) too favourable for the four in which HF replaces a borate's OH, and 6 (47%) off on average for the rest.", "smiles": "OO + [OH][GeH]([OH])[SiH3] >> O + [OH][GeH]([OH])[O][SiH3]", "free_energy_at_25_C_kJ_per_mol": {"ωB97M-V": -454.6, "PBE0-D3(BJ)": -434.6, "r²SCAN-D4": -447.9, "LC-ωPBE-D3(BJ)": -448.9, "CCSD(T)": -464.0, "ωB97M-V in C-PCM": -454.0}, "energy_without_thermal_terms_by_ωB97M-V_kJ_per_mol": -469.9}, "other_saddles_or_held_points": {"about": "These are the structures' own B3LYP-D4 energies, with no thermal terms, above the reactants' complex. None is on the paths above.", "list": [{"between": ["the products' complex", "an intermediate with the bond broken and nothing in its place, after the oxidant has split"], "is_a_saddle": false, "energy_kJ_per_mol": -235.9, "changing_bonds_ang": ["Ge–O 3.86"]}, {"between": ["the products' complex", "an intermediate with the bond broken and nothing in its place, after the oxidant has split"], "is_a_saddle": false, "energy_kJ_per_mol": -208.3, "changing_bonds_ang": ["Ge–O 3.86"]}]}, "starts_in_the_search": 8569, "series": ["Ge–SiH₃, with H or OH on the centre, in which what changes is the number of OH groups on the centre", "GeH(OH)₂–SiH₃ with each etchant"], "structures_ang": {"the separate cluster": ["O 0.679 1.794 0.522", "Ge 0.283 0.341 -0.503", "O 1.785 -0.688 -0.559", "Si -1.330 -0.910 0.736", "H 1.128 2.487 0.011", "H -0.002 0.835 -1.933", "H 2.411 -0.379 -1.233", "H -2.564 -0.099 0.873", "H -1.626 -2.170 0.012", "H -0.765 -1.211 2.075"], "the reactants' complex": ["O -0.499 1.040 -1.013", "Ge 1.265 0.917 -0.569", "O 1.385 -0.600 0.431", "Si 1.787 2.886 0.693", "O -0.733 -2.188 -0.098", "O -1.265 -1.584 -1.297", "N 0.391 -2.489 -3.140", "O -2.172 1.759 1.000", "O -1.962 -0.782 2.082", "O 0.568 -0.248 3.006", "H -0.848 0.134 -1.211", "H 2.056 0.567 -1.841", "H -1.580 1.565 0.228", "H 3.244 2.910 0.970", "H 1.398 4.079 -0.097", "H 1.026 2.840 1.965", "H 0.093 -1.651 0.082", "H 1.264 -1.958 -3.091", "H -0.644 -1.963 -2.040", "H 1.168 -0.435 1.386", "H 0.040 -2.392 -4.096", "H 0.638 -3.475 -3.016", "H -3.023 2.012 0.611", "H -2.143 0.110 1.700", "H -1.668 -1.321 1.318", "H 0.598 0.687 3.262", "H -0.381 -0.420 2.776"], "saddle 1": ["O -1.286 -1.169 0.882", "Ge 0.426 -1.757 0.499", "O 1.477 -0.328 0.870", "Si 0.729 -2.244 -1.821", "O -2.373 -0.781 -1.582", "O -1.034 -0.489 -2.076", "N -0.571 1.810 -1.179", "O -1.439 1.429 1.711", "O 2.415 1.478 -0.923", "O 0.804 0.945 3.211", "H -1.715 -1.733 1.545", "H 0.686 -2.837 1.573", "H 1.311 0.077 1.759", "H -0.395 -2.999 -2.415", "H 1.846 -3.250 -1.744", "H 1.305 -1.129 -2.605", "H -2.190 -0.972 -0.631", "H -0.808 0.695 -1.629", "H -0.987 2.553 -1.744", "H 0.451 1.935 -1.160", "H -0.924 1.888 -0.216", "H -2.308 1.622 2.093", "H -1.474 0.481 1.428", "H 2.652 0.983 -1.721", "H 2.106 0.788 -0.283", "H -0.035 1.259 2.794", "H 1.331 1.744 3.362"], "intermediate 1": ["O 0.350 -0.248 -2.126", "Ge 0.542 1.519 -1.535", "O 1.819 1.395 -0.243", "Si -1.587 2.344 -0.745", "O -2.381 -0.165 -1.881", "O -2.281 0.564 -0.624", "N 0.662 -2.218 -0.159", "O 0.762 0.400 2.145", "O -1.416 -0.991 1.303", "O 2.737 -1.460 1.685", "H 0.844 -0.427 -2.942", "H 1.320 2.213 -2.681", "H 1.433 1.096 0.612", "H -2.575 2.655 -1.822", "H -1.923 2.314 0.715", "H -0.982 3.773 -0.702", "H -1.434 -0.362 -2.090", "H -1.809 -0.417 0.573", "H 1.508 -2.068 0.429", "H 0.641 -3.179 -0.513", "H 0.649 -1.537 -0.954", "H 0.584 1.006 2.879", "H -0.092 -0.063 1.950", "H -2.152 -1.269 1.866", "H -0.177 -2.023 0.423", "H 2.848 -2.077 2.424", "H 2.110 -0.774 2.013"], "saddle 2": ["O -1.722 0.209 1.265", "Ge -0.407 1.551 1.170", "O -0.442 1.980 -0.656", "Si 1.963 0.831 2.345", "O 2.210 -1.704 1.170", "O 1.359 -0.374 1.245", "N -0.816 -1.259 -2.233", "O 1.573 0.135 -1.519", "O -2.507 1.038 -2.107", "O -0.984 -2.236 0.408", "H -2.606 0.530 1.027", "H -1.256 2.789 1.669", "H 0.277 1.492 -1.105", "H 1.269 1.073 3.642", "H 3.188 0.073 2.774", "H 2.540 2.107 1.834", "H 1.893 -2.161 1.969", "H 0.128 -0.830 -2.224", "H -1.527 -0.498 -2.298", "H -0.938 -1.758 -1.321", "H -0.910 -1.909 -3.019", "H 1.633 -0.088 -0.564", "H 2.482 0.287 -1.816", "H -3.261 0.880 -1.518", "H -1.810 1.452 -1.526", "H -0.040 -2.256 0.635", "H -1.292 -1.353 0.751"], "the products' complex": ["O -2.235 -0.183 -0.735", "Ge -1.226 -0.164 -2.219", "O -0.229 1.351 -2.170", "Si 2.433 -2.723 0.325", "O -0.040 -1.473 -2.212", "O 1.327 -1.596 -0.008", "N 1.522 1.078 0.093", "O -2.440 2.306 0.438", "O -0.875 -1.113 1.381", "O -0.434 1.580 2.151", "H -1.749 -0.571 0.052", "H -2.124 -0.213 -3.448", "H -0.779 2.152 -2.140", "H 2.077 -3.541 1.525", "H 3.781 -2.135 0.605", "H 2.622 -3.689 -0.802", "H -1.195 1.943 1.630", "H 1.569 0.012 0.090", "H 2.458 1.492 0.098", "H 0.505 -1.531 -1.354", "H 0.984 1.388 0.923", "H -2.465 1.435 -0.029", "H -3.321 2.412 0.827", "H -0.692 -0.252 1.812", "H -0.020 -1.352 0.916", "H -0.456 2.025 3.011", "H 1.002 1.363 -0.759"], "intermediate 2": ["O -2.461 0.872 0.700", "Ge -1.412 2.385 0.068", "O -0.900 1.624 -1.635", "Si 2.454 0.986 2.677", "O 2.603 -1.354 1.659", "O 1.818 -0.136 1.556", "N -0.467 -1.883 -1.286", "O 1.552 0.154 -1.240", "O -2.464 -0.298 -2.536", "O -0.920 -1.175 1.395", "H -3.147 0.616 0.064", "H -2.688 3.111 -0.630", "H -0.025 1.199 -1.539", "H 1.616 2.174 2.427", "H 2.288 0.444 4.042", "H 3.879 1.218 2.363", "H 1.947 -1.989 2.006", "H -1.250 -1.463 -1.835", "H -0.676 -1.776 -0.263", "H 0.395 -1.340 -1.477", "H -0.338 -2.868 -1.533", "H 1.727 0.126 -0.276", "H 2.410 0.324 -1.656", "H -1.902 0.486 -2.244", "H -2.469 -0.268 -3.504", "H -0.049 -0.762 1.542", "H -1.522 -0.408 1.158"], "saddle 3": ["O -2.131 0.767 0.830", "Ge -0.623 1.889 0.440", "O -0.504 1.574 -1.442", "Si 1.755 1.423 2.367", "O 2.562 -1.051 1.771", "O 1.544 -0.030 1.440", "N -0.638 -1.992 -1.469", "O 1.665 -0.312 -1.343", "O -2.406 0.010 -2.465", "O -0.970 -1.580 1.308", "H -2.877 0.910 0.227", "H -1.467 3.243 0.255", "H 0.271 0.997 -1.589", "H 0.655 1.748 3.301", "H 2.894 0.996 3.230", "H 2.244 2.592 1.606", "H 2.056 -1.656 2.344", "H -1.356 -1.392 -1.932", "H -0.819 -2.004 -0.438", "H 0.295 -1.558 -1.610", "H -0.657 -2.941 -1.854", "H 1.710 -0.175 -0.371", "H 2.582 -0.312 -1.654", "H -1.738 0.672 -2.122", "H -2.431 0.142 -3.425", "H -0.086 -1.191 1.447", "H -1.529 -0.769 1.147"]}, "run_times": ["search by a learned potential (OrbMol-v2) plus a model of solvation (27 atoms): 736 s on 32 vCPUs (Intel Xeon).", "convergence of saddles, with the descents to their ends, by B3LYP-D4 in C-PCM water, in PySCF, 4 runs (27 atoms): 771 to 4,229 s each on 8 vCPUs (Intel Xeon).", "relaxation of the lowest candidates by B3LYP-D4 in C-PCM water, in PySCF, 5 runs (27 atoms): 54 to 918 s each on 8 vCPUs (AMD EPYC).", "vibrations by B3LYP-D4 in C-PCM water, in PySCF, 9 runs (17 to 27 atoms): 131 to 1,407 s each on 16 vCPUs (AMD EPYC, Intel Xeon).", "def2-TZVPD single points in PySCF, in four functionals in SMD water, and in ωB97M-V also in C-PCM and a vacuum, 13 runs (3 to 27 atoms): 18 to 1,370 s each on 4 vCPUs (AMD EPYC, Intel Xeon).", "search by a learned potential (OrbMol-v2) plus a model of solvation, 3 runs (3 to 10 atoms): 10 to 291 s each on 4 vCPUs (AMD EPYC).", "relaxation of the lowest candidates by B3LYP-D4 in C-PCM water, in PySCF, 9 runs (3 to 17 atoms): 17 to 203 s each on 4 vCPUs (AMD EPYC, Intel Xeon).", "vibrations by B3LYP-D4 in C-PCM water, in PySCF, 4 runs (3 to 11 atoms): 7 to 220 s each on 4 vCPUs (AMD EPYC, Intel Xeon).", "search by a learned potential (OrbMol-v2) plus a model of solvation, 3 runs (11 to 17 atoms): 62 to 508 s each on 16 vCPUs (AMD EPYC)."]}